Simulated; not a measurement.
{"material": "amorphous SiO₂/largely crystalline HfO₂ with an oxide layer of 50% Ag and 50% Y, at 10.9×10¹⁴ cations/cm²", "family": "thinner and thicker dipole layers between amorphous silica and largely crystalline hafnia", "design": {"dopant": "Ag", "codopant": "Y", "share": 50, "cations": 12}, "added_cations_1e14_per_cm2": {"Ag": 5.44, "Y": 5.44}, "method": "Learned potentials made this structure. NEP89 quenched the two films, and PET-MAD relaxed them, and then, with every mass set to 25 u, melted the middle of the stack at 5000 K, held it at 3200 K for 4.5 ps, cooled it to 1400 K in 9 ps and then to 100 K, and relaxed it. r²SCAN at 500 eV (PAW, Γ point, dipole correction) then relaxed it for up to 12 steps, towards 0.12 eV/Å. Atoms tagged 0 stayed where the potentials put them, and those tagged 2 moved as one body. The undoped stacks' and crystalline oxides' values were calculated beforehand in the DFT code, with the same PAW files. A threshold shift is the vacuum step of a blank, which is the same stack with a layer of HfO₂, less this stack's. The blank's layer has as many cations as this one. What HSE06 adds to the blank is taken from a blank with eight. No cell was tested for whether bonds still join the silica to the hafnia.", "check_against_measurements": "At this dose the method failed its check. With La, Al and Y, mean shifts from the blank were 0.37 V off, where predicting no shift gives 0.29, though the three came out in the measured order. From the stack with no layer, which wasn't the check's zero, they were 0.20 V off. The measured values were interpolated or scaled from other doses, and the other elements and quantities are unchecked at this one. No measured shift was compared for Ag. Measured with Y alone, in other stacks: −0.14 V for 0.1 nm of its oxide, and −0.22 V for 0.7 nm (Zheng et al., IEEE Transactions on Electron Devices, 2022).", "limits": "There is no silicon channel, gate metal or fixed charge, and the layer was put at the interface by hand. The potentials have no explicit long-range electrostatics. PET-MAD's energies favour large dipoles more than r²SCAN's do, so it probably exaggerates differences between layers. The slab's free faces can set its gap. The melt's height is fixed by an assumed volume for each oxide, which the added thickness mostly repeats.", "note": "This is one small glass. Its step scatters from glass to glass by 0.6 to 1.2 V, depending on the layer, so only the mean of many is a prediction. A state's shares are as the DFT code divides it among the atoms, and another division would give other shares.", "zero_of_the_shifts": "The blank only adds HfO₂ to HfO₂, which should shift nothing, yet its vacuum step lies 0.41 ± 0.05 V from that of the stack with no layer, for an unknown cause. So the zero of these shifts is unsure by about that much, and those from the blank were mostly more negative than the measured ones.", "threshold_shift_of_all_cells_V": {"mean": -1.019, "standard_error": 0.088, "cells": 117, "mean_from_the_stack_with_no_layer": -0.579}, "r2SCAN": {"vacuum_step_hafnia_less_silica_eV": -1.072, "slab_gap_eV": 2.325, "highest_filled_state_shares": {"O": 0.48, "Si": 0.02, "Hf": 0.0, "Ag": 0.49, "Y": 0.01}, "lowest_empty_state_shares": {"O": 0.4, "Si": 0.03, "Hf": 0.02, "Ag": 0.53, "Y": 0.01}, "threshold_shift_V": -0.536, "largest_force_left_eV_per_angstrom": 0.082, "dopants": {"Ag": {"effective_coordination_number": 2.88, "oxygen_bond_angstrom": 2.3, "share_of_its_oxygens_on_Si": 0.84, "share_of_its_oxygens_on_Hf": 0.37}, "Y": {"effective_coordination_number": 5.4, "oxygen_bond_angstrom": 2.257, "share_of_its_oxygens_on_Si": 0.54, "share_of_its_oxygens_on_Hf": 0.64}}, "Si_O_Si_bridges": 36, "oxygens_on_one_Si": 24, "O_O_bonds": 0}, "structure_from_the_learned_potentials": {"cell_angstrom": [10.5, 10.5, 30.0], "elements": "O Si O O O O Si O O O Si O O O Si O O Si O Si O Si O O O Si O Si Si O Si Si O O O O Si O O O O O Si O O O O O Si Si Si Si O O O O O O O O Si O O Si Si Si O O Si O Si O Hf O O O Hf Hf Hf O O O Hf Hf O O O Hf Hf O O Hf O O O O Hf O O Hf Hf Hf O O O O O O Hf O Hf O O O O O Hf O Hf Hf O Hf O Hf O O O O O O Hf O Hf O O O O O Hf Hf O O O O O O Ag O O O Y Y Y O Ag O Ag Y O Y Ag Ag Y O O O O Ag", "tags": "101011110110010110111010100010111101110000100001001010100100000101101100222222211122122112121111122112221122211121212121212121212211221212111211111111111111111111111111", "positions_angstrom": [[5.51, 1.958, 12.823], [9.276, 6.598, 8.726], [1.28, 10.348, 10.252], [2.996, 5.014, 5.009], [6.568, 0.393, 10.946], [9.64, 2.511, 16.062], [2.058, 7.059, 11.668], [7.598, 2.866, 10.81], [1.563, 6.036, 6.74], [8.797, 6.465, 10.27], [0.254, 0.798, 11.088], [9.256, 2.443, 7.294], [2.486, 1.594, 8.733], [8.817, 5.218, 12.521], [8.118, 1.306, 7.182], [0.472, 6.774, 11.584], [4.599, 4.483, 12.166], [5.619, 5.34, 8.28], [3.826, 0.406, 11.191], [2.858, 9.894, 10.318], [8.439, 2.525, 13.738], [3.418, 9.474, 7.263], [5.325, 9.938, 13.113], [8.483, 7.932, 8.208], [0.822, 8.166, 14.81], [4.455, 5.193, 5.712], [5.246, 6.572, 5.35], [1.819, 4.564, 6.076], [5.26, 0.616, 11.995], [4.248, 5.209, 7.37], [1.295, 8.831, 16.266], [1.781, 2.852, 9.498], [2.904, 6.083, 10.714], [1.43, 2.251, 17.926], [0.328, 7.123, 8.672], [2.474, 6.76, 13.196], [9.357, 6.582, 11.836], [3.025, 3.698, 10.047], [0.644, 3.569, 8.581], [4.739, 2.2, 7.426], [10.146, 8.079, 6.298], [4.772, 8.794, 6.687], [8.805, 6.297, 17.885], [6.522, 4.073, 7.761], [7.016, 1.912, 6.148], [3.622, 9.763, 8.866], [6.17, 6.789, 7.808], [9.218, 0.742, 10.485], [5.922, 2.996, 6.67], [5.887, 7.631, 6.434], [7.696, 1.407, 10.198], [8.675, 8.676, 6.782], [0.362, 0.656, 12.676], [8.685, 10.321, 6.831], [0.885, 2.316, 10.758], [0.257, 4.085, 5.973], [2.465, 3.141, 6.598], [2.659, 8.534, 11.229], [2.119, 8.528, 7.116], [7.323, 1.287, 8.597], [10.026, 3.853, 7.427], [3.101, 0.407, 6.53], [5.366, 3.873, 5.41], [8.44, 1.804, 15.171], [0.922, 7.451, 7.179], [5.434, 2.34, 19.847], [8.422, 0.147, 15.053], [9.201, 5.213, 7.827], [3.949, 4.852, 10.758], [5.244, 5.244, 9.825], [3.167, 1.871, 7.278], [7.318, 8.254, 5.944], [9.698, 2.342, 23.461], [8.343, 9.346, 24.922], [3.093, 5.842, 24.932], [8.343, 5.842, 24.923], [9.711, 5.841, 23.455], [7.042, 4.09, 24.561], [9.711, 9.344, 23.453], [9.461, 5.811, 21.329], [4.312, 2.307, 21.1], [6.682, 8.372, 15.007], [1.796, 7.592, 24.562], [7.048, 7.593, 24.553], [4.704, 7.429, 19.414], [8.285, 0.606, 22.972], [5.893, 2.344, 24.99], [2.213, 6.406, 15.184], [5.507, 5.568, 19.45], [3.035, 4.085, 22.981], [9.187, 2.338, 21.198], [1.788, 0.594, 24.569], [5.624, 5.542, 17.387], [1.992, 8.403, 19.574], [10.376, 9.1, 16.989], [3.847, 4.48, 19.226], [2.8, 0.674, 20.924], [0.641, 2.342, 24.991], [5.564, 4.09, 23.177], [2.8, 4.332, 20.871], [0.18, 1.966, 19.674], [4.459, 5.843, 23.459], [0.315, 4.09, 23.178], [5.903, 5.848, 24.981], [1.718, 2.58, 20.855], [6.305, 0.975, 20.062], [3.047, 7.595, 22.977], [5.563, 0.596, 23.177], [4.446, 2.344, 23.468], [8.884, 7.79, 12.828], [3.331, 1.053, 17.207], [1.536, 4.531, 15.591], [5.904, 9.341, 24.983], [2.182, 7.586, 16.797], [5.574, 7.594, 23.165], [9.226, 0.547, 19.211], [7.042, 0.595, 24.56], [6.447, 4.823, 14.796], [4.458, 9.344, 23.461], [0.313, 3.756, 17.05], [3.084, 2.345, 24.95], [8.19, 7.483, 20.919], [8.286, 4.084, 22.973], [8.42, 4.307, 20.525], [0.652, 5.846, 24.986], [9.42, 9.252, 21.323], [3.092, 9.346, 24.933], [9.091, 7.445, 19.047], [0.315, 0.597, 23.178], [3.034, 0.606, 22.982], [3.112, 7.472, 20.792], [10.137, 5.642, 17.255], [1.79, 4.09, 24.568], [8.335, 2.344, 24.941], [4.328, 5.735, 21.384], [0.325, 7.593, 23.168], [9.875, 3.691, 19.035], [8.298, 7.595, 22.968], [8.106, 0.329, 20.815], [6.118, 6.521, 15.712], [7.055, 9.084, 20.37], [0.651, 9.34, 24.984], [7.855, 5.245, 18.684], [4.023, 9.436, 21.306], [1.778, 5.941, 20.832], [4.924, 2.32, 18.294], [0.548, 2.587, 13.934], [8.04, 6.991, 16.617], [3.475, 0.393, 19.115], [4.915, 10.241, 17.005], [0.078, 9.098, 19.216], [5.214, 9.538, 19.182], [6.902, 3.775, 12.737], [4.171, 6.51, 15.215], [7.708, 9.254, 11.896], [6.935, 5.982, 20.899], [3.656, 3.34, 13.816], [5.562, 3.478, 16.497], [3.95, 2.227, 15.715], [8.969, 8.506, 15.08], [9.93, 3.691, 11.577], [4.368, 8.059, 13.425], [6.058, 10.479, 15.159], [1.002, 0.226, 20.395], [2.158, 10.224, 16.143], [6.439, 3.593, 20.089], [6.984, 1.981, 15.904], [2.055, 10.224, 13.745]]}, "structure_after_r2SCAN": {"cell_angstrom": [10.5, 10.5, 30.0], "elements": "O Si O O O O Si O O O Si O O O Si O O Si O Si O Si O O O Si O Si Si O Si Si O O O O Si O O O O O Si O O O O O Si Si Si Si O O O O O O O O Si O O Si Si Si O O Si O Si O Hf O O O Hf Hf Hf O O O Hf Hf O O O Hf Hf O O Hf O O O O Hf O O Hf Hf Hf O O O O O O Hf O Hf O O O O O Hf O Hf Hf O Hf O Hf O O O O O O Hf O Hf O O O O O Hf Hf O O O O O O Ag O O O Y Y Y O Ag O Ag Y O Y Ag Ag Y O O O O Ag", "tags": "101011110110010110111010100010111101110000100001001010100100000101101100222222211122122112121111122112221122211121212121212121212211221212111211111111111111111111111111", "positions_angstrom": [[5.446, 1.918, 12.697], [9.276, 6.598, 8.726], [1.228, 10.285, 10.156], [2.996, 5.014, 5.009], [6.512, 0.362, 10.853], [9.739, 2.226, 15.739], [2.046, 6.987, 11.564], [7.634, 2.833, 10.745], [1.563, 6.036, 6.74], [8.754, 6.407, 10.234], [0.224, 0.715, 11.048], [9.256, 2.443, 7.294], [2.486, 1.594, 8.733], [8.814, 5.174, 12.511], [8.118, 1.306, 7.182], [0.465, 6.684, 11.488], [4.562, 4.492, 12.137], [5.619, 5.34, 8.28], [3.737, 0.381, 11.169], [2.803, 9.856, 10.282], [8.363, 2.385, 13.5], [3.418, 9.474, 7.263], [5.311, 9.842, 12.962], [8.483, 7.932, 8.208], [0.8, 7.898, 14.564], [4.455, 5.193, 5.712], [5.246, 6.572, 5.35], [1.819, 4.564, 6.076], [5.212, 0.566, 11.898], [4.248, 5.209, 7.37], [1.26, 8.607, 15.982], [1.751, 2.829, 9.507], [2.919, 6.1, 10.548], [1.483, 1.88, 17.635], [0.328, 7.123, 8.672], [2.5, 6.562, 13.044], [9.358, 6.5, 11.771], [2.982, 3.666, 10.089], [0.644, 3.569, 8.581], [4.739, 2.2, 7.426], [10.146, 8.079, 6.298], [4.772, 8.794, 6.687], [8.842, 5.912, 17.577], [6.522, 4.073, 7.761], [7.016, 1.912, 6.148], [3.622, 9.763, 8.866], [6.17, 6.789, 7.808], [9.184, 0.648, 10.473], [5.922, 2.996, 6.67], [5.887, 7.631, 6.434], [7.693, 1.36, 10.185], [8.675, 8.676, 6.782], [0.403, 0.54, 12.625], [8.685, 10.321, 6.831], [0.842, 2.237, 10.727], [0.257, 4.085, 5.973], [2.465, 3.141, 6.598], [2.604, 8.502, 11.203], [2.119, 8.528, 7.116], [7.323, 1.287, 8.597], [10.026, 3.853, 7.427], [3.101, 0.407, 6.53], [5.366, 3.873, 5.41], [8.468, 1.603, 14.888], [0.922, 7.451, 7.179], [5.47, 1.943, 19.594], [8.417, -0.045, 14.74], [9.201, 5.213, 7.827], [3.923, 4.845, 10.722], [5.25, 5.2, 9.818], [3.167, 1.871, 7.278], [7.318, 8.254, 5.944], [9.726, 1.929, 23.161], [8.371, 8.932, 24.621], [3.121, 5.428, 24.631], [8.371, 5.428, 24.623], [9.739, 5.427, 23.154], [7.07, 3.676, 24.26], [9.739, 8.93, 23.152], [9.496, 5.403, 21.023], [4.336, 1.905, 20.826], [6.67, 8.188, 14.86], [1.824, 7.178, 24.261], [7.076, 7.179, 24.252], [4.692, 7.05, 19.164], [8.313, 0.192, 22.671], [5.921, 1.931, 24.689], [2.198, 6.172, 15.008], [5.505, 5.197, 19.216], [3.063, 3.671, 22.68], [9.214, 1.94, 20.879], [1.816, 0.18, 24.268], [5.632, 5.294, 17.179], [2.015, 8.104, 19.392], [10.351, 8.917, 16.708], [3.889, 4.048, 18.916], [2.787, 0.248, 20.64], [0.669, 1.929, 24.69], [5.592, 3.676, 22.876], [2.831, 3.906, 20.565], [0.205, 1.572, 19.361], [4.487, 5.429, 23.158], [0.343, 3.676, 22.878], [5.931, 5.434, 24.681], [1.746, 2.165, 20.552], [6.335, 0.58, 19.828], [3.075, 7.181, 22.677], [5.591, 0.183, 22.876], [4.474, 1.93, 23.168], [8.878, 7.754, 12.68], [3.368, 0.734, 16.966], [1.645, 4.22, 15.35], [5.932, 8.927, 24.682], [2.089, 7.366, 16.611], [5.602, 7.18, 22.864], [9.239, 0.163, 18.899], [7.07, 0.182, 24.26], [6.387, 4.607, 14.641], [4.486, 8.93, 23.16], [0.379, 3.421, 16.793], [3.112, 1.932, 24.649], [8.24, 7.093, 20.615], [8.314, 3.67, 22.672], [8.462, 3.913, 20.205], [0.68, 5.432, 24.685], [9.453, 8.845, 21.02], [3.12, 8.932, 24.632], [9.156, 7.03, 18.754], [0.343, 0.183, 22.877], [3.062, 0.192, 22.682], [3.118, 7.072, 20.515], [10.182, 5.298, 16.917], [1.818, 3.676, 24.267], [8.363, 1.931, 24.64], [4.358, 5.312, 21.087], [0.353, 7.179, 22.868], [9.959, 3.336, 18.735], [8.326, 7.181, 22.667], [8.145, -0.07, 20.508], [6.105, 6.308, 15.537], [7.11, 8.68, 20.019], [0.679, 8.926, 24.684], [7.918, 4.815, 18.347], [4.069, 9.036, 21.027], [1.818, 5.515, 20.478], [4.976, 1.905, 18.043], [0.972, 2.339, 13.89], [8.066, 6.666, 16.358], [3.476, 0.017, 18.846], [4.913, 9.875, 16.773], [0.097, 8.718, 18.912], [5.218, 9.15, 18.927], [6.847, 3.724, 12.6], [4.142, 6.37, 15.085], [7.592, 9.135, 11.765], [6.987, 5.595, 20.586], [3.621, 3.193, 13.676], [5.606, 3.211, 16.333], [4.08, 1.876, 15.487], [8.941, 8.315, 14.874], [9.933, 3.506, 11.808], [4.31, 8.001, 13.435], [6.071, 10.318, 15.006], [0.974, -0.15, 20.119], [2.161, 9.969, 15.846], [6.465, 3.208, 19.807], [7.073, 1.78, 15.743], [2.247, 10.08, 13.497]]}, "run_times": ["melt and quench of 2 cells with the learned potential PET-MAD, 64 runs (168 atoms): 2,908 to 5,626 s each on 4 vCPUs (AMD EPYC, Intel Xeon).", "r²SCAN relaxation, 120 runs (168 atoms): 112 to 866 s each on 16 vCPUs (AMD EPYC, Intel Xeon).", "HSE06 single point, 4 runs (168 atoms): 666 to 1,757 s each on 16 vCPUs (AMD EPYC, Intel Xeon)."]}